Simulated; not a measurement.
{"formula": "Ti2Co3Ge", "space_group": "P6_3/mmc", "property": "plasma frequency and Fermi velocity", "method": {"name": "r²SCAN", "program": "The DFT code and BoltzTraP2 26.3.1", "known_error": "In our tests on 28 metals, its plasma frequencies missed the measured ones by 13% in the median and were mostly too high, most of all in the magnets Fe and FeSn, at 1.7 and 2.6 times the measured."}, "notes": ["BoltzTraP2 interpolated the bands from 4878 irreducible k-points. The sums over the Fermi surface are at 300 K, without spin–orbit coupling. The plasma frequency is Drude's, unscreened. All electrons are taken to have one mean free path λ, which isn't calculated. Correlations that make electrons heavier are left out.", "These are the figures of the magnetic order that is given, and can change much with that order.", "The remaining notes are on the crystal's structure and ground state.", "r²SCAN puts the magnetic metals Cr, Fe and Co too low in energy beside many of their compounds, so one that has been made can seem unstable, most of all where that element is among its competing phases."], "caution": "The crystal's structure or ground state is in some doubt; see the notes after the results.", "values": {"plasma_frequency_eV": 2.87, "rms_fermi_velocity_1e5_m_per_s": 2.1, "resistivity_times_mean_free_path_1e-16_ohm_m2": 13.6, "lowest_plasma_frequency_eV": 2.55, "highest_plasma_frequency_eV": 3.42, "resistivity_times_mean_free_path_along_best_axis_1e-16_ohm_m2": 9.9, "resistivity_times_mean_free_path_along_worst_axis_1e-16_ohm_m2": 16.8, "spin_polarisation_of_current_percent": 0}, "structure": {"cell": {"a": 4.819, "c": 7.459}, "sites": [["Ti", "4f", "1/3", "2/3", 0.062], ["Co", "6h", 0.827, 0.654, 0.25], ["Ge", "2a", 0, 0, 0]], "relaxed_in": "r²SCAN", "starting_structure": "a calculated one from the Alexandria database"}, "ground_state": {"method": "r²SCAN", "program": "dft", "energy_above_hull_meV_per_atom": 123, "magnetic_order": "ferrimagnetic", "kind_of_order_is_decided_in_this_method": false}, "notes_on_the_results": {"notes": ["The plasma frequency is 2.55 eV in the ab plane and 3.42 along c, with a root mean square of 2.87.", "The resistivity times λ is 16.8 × 10⁻¹⁶ Ω m² in the ab plane and 9.90 along c, with a harmonic mean of 13.6.", "The mean plasma frequency is 2.03 eV for the majority spin and 2.03 eV for the minority spin, which add in squares. In these sums the two spins have 0.33 and 0.55 states per eV and atom, with root-mean-square velocities of 2.43 and 1.88 × 10⁵ m/s. With one relaxation time, the current's spin polarisation is 0%.", "The remaining notes are on the crystal's structure and ground state.", "The magnetic order is undecided, since the lowest states are too close to rank with confidence. DFT often gives a metal weak moments that the real one lacks, so this one's may not be real."]}, "run_times": {"this_property": ["r²SCAN single point with band energies, 24 runs (12 atoms, 700 k-points, spin-polarised): from 18 s (bands at 56 k-points) to 41 s (bands at 320 k-points) on 16 vCPUs (AMD EPYC), summing to 14 min.", "BoltzTraP2, band interpolation and Boltzmann transport, 5 runs (12 atoms, 20 bands): from 8 s (56 irreducible k-points) to 70 s (1,820 irreducible k-points) on 4 vCPUs (AMD EPYC), summing to 2.0 min.", "BoltzTraP2, band interpolation and Boltzmann transport (12 atoms, 20 bands, 4,878 irreducible k-points): 2.7 min on 32 vCPUs (Intel Xeon).", "Together these used 5.2 vCPU-hours."]}}